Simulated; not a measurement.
{"formula": "Ca5AuSn4", "space_group": "P4/mmm", "property": "orbital make-up of the electronic states", "method": {"name": "r²SCAN, with Löwdin's projections of the states", "program": "our DFT code", "known_error": "In our tests on 61 crystals, our DFT code and VASP agreed within 0.05 eV on a centre and 1 point on a share nine times in ten, but another choice of orbitals often changes a share by 10 to 60% of itself, and typically moves a centre by 0.1 eV, or by 0.3 for an early metal's d and 0.7 for a metal's p."}, "notes": ["Our DFT code projects the states on free atoms' orbitals, made orthogonal by Löwdin's method, and our own script averages over energy, so counts and shares are approximate.", "A shell's centre is the mean energy of the middle 80% of its filled states, over all its element's atoms, and its marks are the means around their 10% and 90% points. Its count includes its share of the bonds, so a formally empty shell has one too.", "Energies are from the Fermi level, and states are counted down to −12 eV, or −17 for Sn 5s and Sn 5p. A shell may have gaps between its marks, so its centre is a mean and needn't be a level. Weight in a distant band can pull a mark far out, and the centre too.", "Densities of states are of both spins, and are converged to about 5%, except beside narrow peaks and in dips. Those at the Fermi level are averaged over about 0.1 eV, so beside a steep edge they take in its tail.", "The rest of the states lies in shells that aren't named, such as most elements' outer s, or in no orbital, as between the atoms. Most metals' empty p shells aren't projected on, so their neighbours' counts and shares take in part of that weight.", "The empty d shell of Ca is projected on for the shares, and not for the counts.", "The d shell of Ca is wide enough to take in part of the neighbours' states, so its weight at the Fermi level can be too high.", "These states are calculated without spin–orbit coupling, which would split Au 5d and Sn 5p."], "values": {"filled_shells": {"Au 5d": {"electrons_per_atom": 9.8, "centre_eV": -4.76, "lower_mark_eV": -5.2, "upper_mark_eV": -4.2}, "Sn 5s": {"electrons_per_atom": 1.7, "centre_eV": -7.14, "lower_mark_eV": -8.6, "upper_mark_eV": -3.7}, "Sn 5p": {"electrons_per_atom": 3.5, "centre_eV": -2.0, "lower_mark_eV": -4.4, "upper_mark_eV": -0.6}}, "states_at_the_fermi_level_per_eV_per_atom": 0.37, "mean_states_per_eV_per_atom_in_ranges_from_the_fermi_level": {"−1.5 to 0 eV": 0.45, "−0.3 to 0 eV": 0.35, "0 to 0.3 eV": 0.39, "0 to 1.5 eV": 0.45}, "shares_at_the_fermi_level_percent": {"Sn 5p": 43, "Ca 3d": 36, "Sn 5s": 5, "Au 5d": 1, "the rest": 15}, "states_at_the_fermi_level_per_eV_per_atom_of_its_element": {"Ca 3d": 0.26, "Au 5d": 0.034, "Sn 5s": 0.05, "Sn 5p": 0.4}}, "structure": {"cell": {"a": 3.535, "c": 21.571}, "sites": [["Ca", "1a", 0, 0, 0], ["Ca", "2g", 0, 0, 0.2087], ["Ca", "2g", 0, 0, 0.4144], ["Au", "1d", 0.5, 0.5, 0.5], ["Sn", "2h", 0.5, 0.5, 0.1044], ["Sn", "2h", 0.5, 0.5, 0.3127]], "relaxed_in": "r²SCAN", "starting_structure": "a calculated one from the Alexandria database"}, "ground_state": {"method": "r²SCAN", "program": "our DFT code", "energy_above_hull_meV_per_atom": 54, "magnetic_order": "none"}, "notes_on_the_results": {"notes": ["Within 1.5 eV of the Fermi level the density of states, per eV and atom and averaged over about 0.1 eV, is highest (0.66) at the upper end of that range. Within 1.5 eV of the Fermi level it is lowest (0.33) at −0.10 eV."]}, "run_times": {"this_property": ["Our DFT code, r²SCAN single point with density of states, 2 runs (10 atoms, 300 k-points, 1,083-point k-mesh for the density of states): 15 to 21 s each on 16 vCPUs (AMD EPYC).", "Of these, the runs added for the analysis of the shells (methods run: r²SCAN) used 5.6 vCPU-minutes.", "Of these, the runs added for the analysis of the Fermi level (methods run: r²SCAN) used 4.0 vCPU-minutes.", "A calculation may also rest on runs that weren't added for it."]}}